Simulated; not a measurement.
{"formula": "Sn3Br5Cl", "space_group": "Cmmm", "property": "orbital make-up of the electronic states", "method": {"name": "r²SCAN+rVV10, with Löwdin's projections of the states", "program": "our DFT code", "known_error": "In our tests on 61 crystals, our DFT code and VASP agreed within 0.05 eV on a centre and 1 point on a share nine times in ten, but another choice of orbitals often changes a share by 10 to 60% of itself, and typically moves a centre by 0.1 eV, or by 0.3 for an early metal's d and 0.7 for a metal's p."}, "notes": ["Our DFT code projects the states on free atoms' orbitals, made orthogonal by Löwdin's method, and our own script averages over energy, so counts and shares are approximate.", "A shell's centre is the mean energy of the middle 80% of its filled states, over all its element's atoms, and its marks are the means around their 10% and 90% points. Its count includes its share of the bonds, so a formally empty shell has one too.", "Energies are from the valence-band top, and states are counted down to −17 eV. A shell may have gaps between its marks, so its centre is a mean and needn't be a level. Weight in a distant band can pull a mark far out, and the centre too.", "The shares of the highest filled and the lowest empty state are means over any states that are degenerate with them. Those within 0.3 eV can differ, since a flatter band nearby can outweigh that state.", "The rest of the states lies in shells that aren't named, such as most elements' outer s, or in no orbital, as between the atoms.", "These states are calculated without spin–orbit coupling, which would split Br 4p and Sn 5p.", "The remaining notes are on the crystal's structure and ground state.", "The gap of a halide in r²SCAN+rVV10 is typically 25 to 35% too narrow, by our tests.", "With spin–orbit coupling a gap in r²SCAN+rVV10 is usually too narrow, so it needn't be nearer the real one than the gap without."], "structure": {"cell": {"a": 9.925, "b": 29.14, "c": 4.354}, "sites": [["Sn", "2a", 0, 0, 0], ["Sn", "2c", 0.5, 0, 0.5], ["Sn", "4i", 0, 0.3399, 0], ["Sn", "4j", 0, 0.1689, 0.5], ["Br", "4g", 0.2965, 0, 0], ["Br", "4j", 0, 0.0689, 0.5], ["Br", "4j", 0, 0.271, 0.5], ["Br", "8p", 0.2031, 0.1655, 0], ["Cl", "4j", 0, 0.4034, 0.5]], "relaxed_in": "r²SCAN+rVV10", "starting_structure": "a calculated one from the Alexandria database"}, "values": {"filled_shells": {"Sn 5s": {"electrons_per_atom": 1.9, "centre_eV": -5.53, "lower_mark_eV": -8.1, "upper_mark_eV": -0.8}, "Sn 5p": {"electrons_per_atom": 1.4, "centre_eV": null, "lower_mark_eV": null, "upper_mark_eV": -2.5}, "Br 4p": {"electrons_per_atom": 5.4, "centre_eV": -2.86, "lower_mark_eV": -4.9, "upper_mark_eV": -1.5}, "Cl 3p": {"electrons_per_atom": 5.4, "centre_eV": -3.37, "lower_mark_eV": -5.3, "upper_mark_eV": -1.9}}, "shares_within_0.3_eV_of_the_valence_band_top_percent": {"Br 4p": 53, "Sn 5s": 35, "Cl 3p": 8, "Sn 5p": 2, "the rest": 2}, "shares_within_0.3_eV_of_the_conduction_band_bottom_percent": {"Sn 5p": 82, "Br 4p": 3, "Cl 3p": 1, "Sn 5s": 1, "the rest": 14}, "shares_of_the_highest_filled_state_percent": {"Br 4p": 53, "Sn 5s": 37, "Cl 3p": 8, "Sn 5p": 1, "the rest": 2}, "shares_of_the_lowest_empty_state_percent": {"Sn 5p": 85, "the rest": 14}}, "ground_state": {"method": "r²SCAN+rVV10", "program": "our DFT code", "energy_above_hull_meV_per_atom": 72, "magnetic_order": "none"}, "notes_on_the_results": {"notes": ["Part of Sn 5p lies far down, among the s bands, which pull its lower mark down to −15.2 eV, and can pull its centre too, which comes out at −5.10 eV, so neither is given as a value."]}, "run_times": {"this_property": ["Our DFT code, r²SCAN+rVV10 single point with density of states (18 atoms, 54 k-points, 468-point k-mesh for the density of states): 55 s on 16 vCPUs (Intel Xeon)."]}}